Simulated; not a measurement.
{"series": "Capture at the (0/-1) level of S_C in 4H-SiC, alone and with a neighbouring defect", "what_changes": "the neighbour", "about": "These values are gathered from the members' own records, and the series may have further members that aren't given here. A pair of members is compared in the methods that have both. The methods disagree on it if two put it in opposite orders, each by more than any stated margin, and it's otherwise too close to tell if one is within that margin. Signs are counted likewise. A percentage is null where the mean size is within the margin. Agreement between methods doesn't show that they're right.", "quantities": [{"quantity": "the level above the valence band, in eV", "methods_and_checks": ["DFT, in supercells of 120 to 224 sites, with the screened hybrid HSE06, r²SCAN with 1/ε∞ of exact exchange (DD-r²SCAN), the middle-range hybrid HISS and plain r²SCAN. Each has its own band edges and its own curves, along the line between the two charges' minima. A small v is a vacancy. HSE06's levels passed their lab check, missing 55 measured ones, mostly in Si, Ge and GaN, by 0.13 eV on average (10% of the gap), while HISS's and r²SCAN's failed it. HSE06's differences within a host missed by 0.14 eV, nearly their own mean size, its only three in oxides were about 0.4 eV too shallow, and no gate oxide or silicon nitride was checked."], "members": [{"member": "S_C–v_Si", "note": "It lies on the hexagonal site of C and the quasi-cubic site of Si. Its own record has further notes.", "DD-r²SCAN": 2.02, "HISS": 2.21, "r²SCAN": 1.49}, {"member": "B_C–S_C", "note": "It lies on the hexagonal site of C and the quasi-cubic site of C. It's outside the gap in r²SCAN.", "DD-r²SCAN": 3.24, "HISS": 3.47, "r²SCAN": 2.65}]}, {"quantity": "the mean of the two charges' relaxation energies, in eV", "methods_and_checks": ["DFT, in supercells of 120 to 224 sites, with the screened hybrid HSE06, r²SCAN with 1/ε∞ of exact exchange (DD-r²SCAN), the middle-range hybrid HISS and plain r²SCAN. Each has its own band edges and its own curves, along the line between the two charges' minima. A small v is a vacancy. These missed their lab check: 20 in HSE06, mostly in GaN, were too large by 0.17 eV on average (53% of their mean), as an offset and not a factor, though changes within a host were good to 28%."], "members": [{"member": "S_C–v_Si", "note": "It lies on the hexagonal site of C and the quasi-cubic site of Si. Its own record has further notes.", "DD-r²SCAN": 0.38, "HISS": 0.45, "r²SCAN": 0.28}, {"member": "B_C–S_C", "note": "It lies on the hexagonal site of C and the quasi-cubic site of C.", "DD-r²SCAN": 0.52, "r²SCAN": 0.41}]}, {"quantity": "the classical barrier to capturing an electron, in eV, where the level is in the gap and the curves give one under 2.5", "methods_and_checks": ["DFT, in supercells of 120 to 224 sites, with the screened hybrid HSE06, r²SCAN with 1/ε∞ of exact exchange (DD-r²SCAN), the middle-range hybrid HISS and plain r²SCAN. Each has its own band edges and its own curves, along the line between the two charges' minima. A small v is a vacancy. These missed their lab check: half of 16 in HSE06 were 0.12 to 2.3 eV where the measured activation energy is under 0.09, so a high one doesn't show that the real capture is slow."], "members": [{"member": "S_C–v_Si", "note": "It lies on the hexagonal site of C and the quasi-cubic site of Si. Its own record has further notes. HSE06's is not found, as the level stops moving. DD-r²SCAN's and HISS's rest on an extended curve. In HSE06 the carrier moves to other atoms on the way to the conduction band, and the curves follow it."}, {"member": "B_C–S_C", "note": "It lies on the hexagonal site of C and the quasi-cubic site of C.", "DD-r²SCAN": 0.02, "HISS": 0.05}]}]}